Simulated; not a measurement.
{"formula": "Np2O2Te", "space_group": "I4/mmm", "property": "effective masses", "method": {"name": "r²SCAN without spin–orbit coupling or phonons, as the bare bands' conductivity masses, averaged over each edge's carriers at 300 K", "program": "The DFT code and BoltzTraP2 26.3.1"}, "notes": ["A carrier's mass is the harmonic mean over directions.", "The distance to the next band is the least at one k-point, among the states within 0.1 eV of the edge.", "The masses are averaged over magnetic domains.", "The moments are held in their order, which a real crystal may have lost at 300 K. Another order, even of nearly the same energy, can halve or double a heavy mass.", "In reality an actinide's 5f bands are much changed by spin–orbit coupling and by correlation, which are left out, so the figures for any edge that is made of them are only a rough guide.", "The remaining notes are on the crystal's structure and ground state.", "A partly filled 5f shell has several states in r²SCAN, and a calculation can end in one that is up to 0.1 eV per atom above the lowest, with another gap and another ranking of the magnetic orders.", "The ground state's moments on neptunium are the spins alone, without the orbital moments that spin–orbit coupling brings. The real moments on neptunium, and their order, may be quite different, or they may vanish.", "r²SCAN puts the filled 5f levels of neptunium too high and the empty ones too low, so the real gap may be much wider than r²SCAN's, as it was by 1.5 to 2 eV in our tests of three dioxides.", "With spin–orbit coupling a gap in r²SCAN is usually too narrow, so it needn't be nearer the real one than the gap without.", "r²SCAN can choose the wrong magnetic order, or give one to a crystal that really has none."], "caution": "Some of these results are doubtful; see the notes after them.", "structure": {"cell": {"a": 4.016, "c": 12.9}, "sites": [["Np", "4e", 0, 0, 0.3444], ["O", "4d", 0, 0.5, 0.25], ["Te", "2a", 0, 0, 0]], "relaxed_in": "r²SCAN", "starting_structure": "a calculated one from the Alexandria database"}, "values": {"electron_mass_mₑ": 2.5, "electron_masses_by_direction_mₑ": {"in the ab plane": 2.3, "along c": 2.8}, "electron_density_of_states_mass_mₑ": 4.5, "effective_density_of_conduction_states_at_300_K_per_cm3": 2.4e+20, "distance_to_the_next_conduction_band_of_its_spin_eV": 0.01, "hole_mass_mₑ": 7.6, "hole_masses_by_direction_mₑ": {"in the ab plane": 7.7, "along c": 7.4}, "hole_density_of_states_mass_mₑ": 19, "effective_density_of_valence_states_at_300_K_per_cm3": 2.1e+21, "distance_to_the_next_valence_band_of_its_spin_eV": 0.0}, "ground_state": {"method": "r²SCAN", "program": "dft", "energy_above_hull_meV_per_atom": 0, "magnetic_order": "antiferromagnetic"}, "notes_on_the_results": {"notes": ["HSE06 puts a band edge in another valley, so the masses may differ from these.", "The gap of these bands, 1.23 eV, is well under HSE06's, 2.09, so their edges may be other states than the real ones, or have other shapes.", "The magnetic cell is twice as large as the crystal's primitive cell. That folds the bands, so the next band can be the same one, brought from another wavevector.", "The remaining notes are on the crystal's structure and ground state.", "In its magnetic order, a distortion strains the crystal by up to 0.8% and shifts atoms by up to 0.04 Å, which is averaged out in the structure that is given."], "on_the_method": {"known_error": "We have no test on magnets or on bands as narrow as its holes', whose masses depend strongly on the functional, and whose real carriers often hop as small polarons."}}, "run_times": {"this_property": ["r²SCAN single point with band energies, 6 runs (10 atoms, 200 k-points, spin-polarised): from 36 s (bands at 2 k-points) to 81 s (bands at 320 k-points) on 16 vCPUs (Intel Xeon), summing to 6.0 min.", "BoltzTraP2, band interpolation and Boltzmann transport (10 atoms, 24 bands, 576 irreducible k-points): 14 s on 4 vCPUs (Intel Xeon).", "Together these used 97 vCPU-minutes."]}}